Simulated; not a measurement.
{"formula": "RbLuHgTe3", "space_group": "Cmcm", "property": "electric field gradients and quadrupole couplings", "method": {"name": "r²SCAN+rVV10", "program": "dft", "known_error": "These runs use's own PAW data, which differ from the ground state's."}, "notes": ["The gradients are for atoms at rest. Vzz is the tensor's principal value of largest size. A coupling is the size of eQVzz/h, for the isotope's tabulated quadrupole moment Q (Stone, IAEA, INDC(NDS)-0833, 2021). A site's number counts its element's sites in the structure's order.", "Spin–orbit coupling is left out, which can move the gradients at and beside Lu, Hg and Te. In our tests it moved some heavy elements' by next to nothing, and Bi's in Bi₂Se₃ by over half.", "We haven't compared a gradient at Hg with measurement, so the known error doesn't cover it.", "The remaining notes are on the crystal's structure and ground state.", "Without spin–orbit coupling, a narrow gap in r²SCAN+rVV10 of a compound of Sb, Te, Hg or Tl can be too wide as well as too narrow.", "With spin–orbit coupling a gap in r²SCAN+rVV10 is usually too narrow, so it needn't be nearer the real one than the gap without."], "values": {"sites": {"Rb": {"Vzz_1e21_V_per_m2": 0.83, "asymmetry": 0.49, "isotope": "87Rb", "quadrupole_coupling_size_MHz": 2.67, "highest_NQR_line_MHz": 1.39}, "Lu": {"Vzz_1e21_V_per_m2": 11.2, "asymmetry": 0.23, "isotope": "175Lu", "quadrupole_coupling_size_MHz": 946, "highest_NQR_line_MHz": 202}, "Hg": {"Vzz_1e21_V_per_m2": -12.6, "asymmetry": 0.75, "Vzz_axis": "along c", "isotope": "201Hg", "quadrupole_coupling_size_MHz": 118, "highest_NQR_line_MHz": 64.5}, "Te1": {"Vzz_1e21_V_per_m2": -15.3, "asymmetry": 0.65}, "Te2": {"Vzz_1e21_V_per_m2": 34.6, "asymmetry": 0.14}}}, "structure": {"cell": {"a": 4.41, "b": 15.976, "c": 11.614}, "sites": [["Rb", "4c", 0, 0.2458, 0.25], ["Lu", "4a", 0, 0, 0], ["Hg", "4c", 0, 0.5455, 0.25], ["Te", "4c", 0, 0.9302, 0.25], ["Te", "8f", 0, 0.3705, 0.541]], "relaxed_in": "r²SCAN+rVV10", "starting_structure": "a calculated one from the Open Quantum Materials Database"}, "ground_state": {"method": "r²SCAN+rVV10", "program": "dft", "energy_above_hull_meV_per_atom": 3, "magnetic_order": "none"}, "run_times": {"this_property": ["r²SCAN+rVV10 single point with electric field gradients (12 atoms, 120 k-points): 63 s on 4 vCPUs (Intel Xeon)."]}}